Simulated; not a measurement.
{"material": "amorphous In₈₂W₁₂Ga₆ oxide", "family": "amorphous oxide semiconductors", "design": {"base": "In", "second": "Ga", "second_percent": 6, "third": "W", "third_percent": 12, "fourth": null, "fourth_percent": 0}, "nominal_atomic_percent": {"Ga": 2.24, "In": 30.6, "O": 62.69, "W": 4.48}, "method": "The learned potential PET-MAD-S 1.6 cooled 6 melts of about 99 atoms (starting temperature 2900 to 3400 K) at 71 to 220 K/ps, with its pressure corrected to DFT's, to 45% of their starting temperature, and then to 300 K in a few ps. r²SCAN+rVV10 then relaxed each glass's atoms and volume at 0 K. Springs kept the hot anions from pairing. So fast a quench leaves more disorder than a real glass has, and the composition may really crystallise or unmix. VASP then calculated the cells in r²SCAN+rVV10 at one k-point, without spin. A cell counts as relaxed if no force is over 0.15 eV/Å. A learned potential proposes how the ions follow a strain or a field, and directions in which it slides are pinned. That can leave one cell's modulus a fifth too high. The moduli are Voigt's averages, an upper bound. Neighbours are counted within 1.32 times the cation's usual distance to its three nearest anions, and their means are over the cations. The mean bond length averages each kind of bond's median. The formation energy is from the elements' crystals and molecules, whose runs had their own cutoff and k-meshes, with no correction. The electrons' responses are plain r²SCAN's. ε∞ is from our DFT code, by perturbation theory on a 3×3×3 mesh, with the cells as VASP had relaxed them. The ions' part of κ is VASP's, with Born charges from a finite field at one k-point. The spectrum is VASP's, of independent electrons on a 3×3×3 mesh, with the empty bands raised by HSE06's shift. Tauc's line is fitted where α is 30,000 to 200,000 per cm, and no gap is given where it ends well below the cells' lowest transitions. The index is at 633 nm, from our DFT code's ε∞, with that spectrum's dispersion.", "check_against_measurements": {"summary": "Against measurements on dense films and bulk glasses of oxides and oxynitrides, this method's mean error, and its root-mean-square error in a change, were: density 1% low and 5% (45 cases); Young's modulus 18% low and 21% (29 cases); index 1% high and 3% (34 cases); dielectric constant κ 3% low and 37% (76 cases); Tauc gap 13% low and 23% (31 cases, and 1 with no value). Over amorphous materials of all sorts, they were 1% high and 2% for 50 bond lengths, and 1% high and 13% for 53 coordination numbers. No formation energy or thermal conductivity was compared. Those cases had ε∞ from VASP's finite field at one k-point, so the index and κ with our DFT code's ε∞ haven't been compared with measurements.", "properties": {"density": {"bar": "met", "least_change_taken_as_resolved": "12%"}, "Young's modulus": {"bar": "missed, with an error in a change of 21% (23% among films), against a bar of 11% and 64% for predicting no change", "least_change_taken_as_resolved": "26%"}, "refractive index": {"bar": "missed, with an error in a change of 4.1% among films, against a bar of 3.5% and 19% for predicting no change", "least_change_taken_as_resolved": "7%"}, "dielectric constant κ": {"bar": "missed, with an error in a change of 37% (45% among films), against a bar of 15% and 90% for predicting no change", "least_change_taken_as_resolved": "57%"}, "mean bond length": {"bar": "missed, with an error in a change of 2.7% among films, against a bar of 2% and 22% for predicting no change", "least_change_taken_as_resolved": "4%"}, "mean coordination number": {"bar": "missed, with an error in a change of 13% (15% among films), against a bar of 10% and 69% for predicting no change", "least_change_taken_as_resolved": "17%"}}}, "density_g_per_cm3": {"mean": 6.845, "standard_error": 0.056, "cells": 6}, "youngs_modulus_gpa": {"mean": 93.179, "standard_error": 2.849, "cells": 6}, "refractive_index": {"mean": 2.138, "standard_error": 0.006, "cells": 4}, "static_dielectric_constant": {"mean": 16.984, "standard_error": 0.967, "cells": 4}, "tauc_gap_ev": {"mean": 2.803, "standard_error": 0.098, "cells": 4}, "mean_coordination": {"mean": 5.579, "standard_error": 0.047, "cells": 6}, "mean_bond_length_angstrom": {"mean": 2.111, "standard_error": 0.003, "cells": 6}, "formation_energy_ev_per_atom": {"mean": -1.877, "standard_error": 0.007, "cells": 6}, "reuss_lower_bound_on_youngs_modulus_gpa": 82.363, "neighbours": {"Ga": {"O": {"number": 4.538, "median_distance_angstrom": 1.878}}, "In": {"O": {"number": 5.663, "median_distance_angstrom": 2.158}}, "O": {"Ga": {"number": 0.159, "median_distance_angstrom": 1.878}, "In": {"number": 2.755, "median_distance_angstrom": 2.158}, "W": {"number": 0.401, "median_distance_angstrom": 1.882}}, "W": {"O": {"number": 5.519, "median_distance_angstrom": 1.882}}}, "spectrum": {"note": "Near and below the gap it includes the defect states that so fast a quench leaves.", "photon_energy_ev": [1.8, 2.3, 2.8, 3.3, 3.8, 4.3, 4.8, 5.3, 5.8], "epsilon_2": [0.0, 0.0, 0.031, 0.21, 0.734, 1.184, 1.9, 2.657, 3.183]}, "notes_on_the_results": {"remarks": ["2 of the 6 melts showed Bragg peaks at first, and ended amorphous only when cooled again, faster.", "HSE06's highest filled and lowest empty levels at Γ, which may be a defect's, lie 2.87, 2.63, 2.92, 2.71 eV apart in the cells. It puts the six levels on each side of the gap 1.06 eV further apart, on average, than r²SCAN does.", "Tauc's line is fitted to the cells' mean r²SCAN spectrum of independent electrons, raised by that much, where α is 30,000 to 200,000 cm⁻¹. α first reaches 10,000 cm⁻¹ at 3.20 eV and 100,000 cm⁻¹ at 4.25 eV.", "The cells' own indices are 2.152, 2.145, 2.127, 2.128, and those cells' mean density is 6.788 g/cm³."]}, "run_times": ["r²SCAN response to a field in our DFT code, 4 runs (96 to 101 atoms): 31 to 37 s each on one H100."]}